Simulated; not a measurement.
{"formula": "GeB2O3F2", "space_group": "P31m", "property": "one free layer's structure and bands, and the energy to peel it off the crystal", "method": {"name": "r²SCAN+rVV10", "program": "dft", "known_error": "In our tests its exfoliation energies lay within the wide scatter of measurements for three crystals and 35% under the one measurement for a fourth, the gaps of 11 monolayers were on average a fifth narrower than tunnelling spectra give on a substrate (which itself narrows them), and the ionisation energies of three dichalcogenides were within 0.15 eV of the usual values on a substrate, so that with the narrow gaps their affinities came out 0.4 to 0.6 eV too large, while wide-gap BN's ionisation energy was 1.5 eV too small."}, "notes": ["A layer's two faces differ, and the crystal's layers all point one way, so the free layer's energy includes that of the field across it, which the crystal lacks.", "The layer is polar, so its ionisation energies and affinities are for its lower face and then its upper one, by the heights in its structure.", "The layer's values leave out spin–orbit coupling.", "The layer was relaxed with about 14 Å of vacuum between its images, keeping its symmetry, and wasn't tested for distortions or unstable vibrations. Its cell is converged to about 0.3% by its stress, with any steps made between relaxations in fixed cells.", "The space group and the ground state are the bulk crystal's, as are the sizes of the errors in the later notes, though their warnings about the method hold for the layer too.", "The remaining notes are on the crystal's structure and ground state.", "The gap in r²SCAN+rVV10 is typically 20 to 30% too narrow, by our tests."], "caution": "Some of these results are doubtful; see the notes after them.", "values": {"exfoliation_energy_meV_per_Å2": 55.8, "exfoliation_energy_meV_per_atom": 118, "exfoliation_energy_without_relaxing_the_layer_meV_per_Å2": 85.5, "layer_band_gap_eV": 5.24, "layer_gap_is_direct": true, "layer_valence_top_at": "M", "layer_conduction_bottom_at": "M", "layer_ionisation_energy_eV": [6.66, 10.4], "layer_electron_affinity_eV": [1.41, 5.16], "layer_step_in_vacuum_level_eV": 3.74, "layer_magnetic_order": "none", "layer_thickness_between_outermost_nuclei_Å": 2.96, "layer_strain_when_freed_percent": 0.0, "layer_spacing_in_the_crystal_Å": 4.56, "shortest_contact_between_layers_Å": 2.93}, "structure": {"free_layer": {"layer_group_in_its_standard_setting": "p31m", "cell": {"a": 4.413, "b": 4.413, "gamma": 120.0}, "columns": ["element", "x", "y", "height_Å"], "atoms": [["Ge", 0.0, 0.0, -1.479], ["B", 0.3333, 0.6667, 0.153], ["B", 0.6667, 0.3333, 0.153], ["O", 0.0, 0.6266, -0.422], ["O", 0.3734, 0.3734, -0.422], ["O", 0.6266, 0.0, -0.422], ["F", 0.3333, 0.6667, 1.479], ["F", 0.6667, 0.3333, 1.479]], "relaxed_in": "r²SCAN+rVV10"}, "bulk_crystal": {"cell": {"a": 4.413, "c": 4.558}, "sites": [["Ge", "1a", 0, 0, 0], ["B", "2b", "1/3", "2/3", 0.3755], ["O", "3c", 0.3746, 0, 0.2661], ["F", "2b", "1/3", "2/3", 0.6815]], "relaxed_in": "r²SCAN+rVV10", "starting_structure": "a guess, made by putting other elements into another crystal's structure, and relaxing or resizing it with learned potentials"}}, "ground_state": {"method": "r²SCAN+rVV10", "program": "dft", "energy_above_hull_meV_per_atom": 0, "magnetic_order": "none"}, "notes_on_the_results": {"notes": ["Where the edges lie is less sure than the gap, since other valleys may come close.", "The layer's gap in HSE06 isn't given, since that is set up only for a layer with a gap of its own whose two faces' vacuum levels differ by under 0.5 eV.", "The free layer's field may be why its gap is narrower than the crystal's. Its two edges would then lie towards opposite faces, and light might be only weakly absorbed between them. Neither was calculated.", "The shortest contact between the crystal's layers is Ge–F, which may be partly a chemical bond, unlike those in the van der Waals crystals of our tests."]}, "run_times": {"this_property": ["r²SCAN+rVV10 single point, 4 runs (8 atoms): from 4 s (150 k-points) to 8 s (25 k-points, cell with vacuum) on 4 vCPUs (AMD EPYC), summing to 23 s.", "r²SCAN+rVV10 relaxation in a fixed cell, 2 runs (8 atoms, 25 k-points, cell with vacuum): 5 s (5 steps) and 14 s (6 steps) on 4 vCPUs (AMD EPYC).", "r²SCAN+rVV10 single point with band energies, 2 runs (8 atoms, 25 k-points, cell with vacuum): 9 s (bands at 47 k-points) and 12 s (bands at 24 k-points) on 4 vCPUs (AMD EPYC).", "Together these used 4.2 vCPU-minutes."]}}